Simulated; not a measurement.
{"series": "Core levels of the products of the adsorption of SOCl2 on Si(100)", "what_changes": "how the surface is ended", "about": "These values are gathered from the members' own records, and the series may have further members that aren't given here. A pair of members is compared in the methods that have both. The methods disagree on it if two put it in opposite orders, each by more than any stated margin, and it's otherwise too close to tell if one is within that margin. Signs are counted likewise. A percentage is null where the mean size is within the margin. Agreement between methods doesn't show that they're right.", "quantities": [{"quantity": "Cl 2p3/2 binding energy from the clean face's vacuum level, in eV", "methods_and_checks": ["Plane-wave PAW DFT in VASP 6.6.1, as the difference of total energies with and without a core hole, corrected on a surface for the hole's periodic images. Each functional takes the same structure, which r²SCAN+rVV10 in our DFT code relaxed, mostly from a learned potential's proposal. Each element's binding energies are tied to one measured line, so the functionals' agreement on their size shows little, and it's their changes between members that test them. The runs have a frozen core, and on our test molecules r²SCAN's 2p shifts of Al, Si, P and S were on average 6 to 7% larger than all-electron PySCF's, by up to 0.6 eV, and some metals' were off by as large a share or more. A small shift whose initial- and final-state parts nearly cancel can be off by a larger one. A member with unlike atoms of an element gives the sort that its note names. Unless the quantity names an element, that atom can be of another element from one member to the next, as the one that binds comes first. Outside metals each face has its own zero, its vacuum level, so a change of binding energy between faces includes that of their potentials, and spectra wouldn't show it as it stands. Members can differ in their site and coverage, and their own records have the known errors."], "members": [{"member": "bare Si(100), with buckled dimers (p(2×2))", "note": "2p3/2 of Cl, bonded to Si of the surface; its sort is unchecked against measurements", "r²SCAN": 203.94, "HSE06": 203.87, "PBEsol": 203.88}, {"member": "Si(100)-(2×1), with one Cl on each dimer atom", "note": "2p3/2 of Cl in Cl2S (which has no bond to the surface), bonded to S; its own record has a doubt; its sort is unchecked against measurements. Its energy was slow to settle, probably as electrons drifted into a level that the hole pulls down, so every functional's value may include some or all of that transfer. Its values, but for PBEsol's, are from a second start, which stops sooner, with less transfer of electrons, and where a transfer is real the first may be the better.", "PBEsol": 205.27}, {"member": "Si(100)-(2×1), with one H on each dimer atom", "note": "2p3/2 of Cl, bonded to Si of the surface; its sort is unchecked against measurements", "r²SCAN": 203.99, "HSE06": 203.95, "PBEsol": 203.95}, {"member": "Si(100)-(2×1), with one OH and one H on each dimer, and every OH on the same side of the row", "note": "2p3/2 of Cl in Cl2S (which has no bond to the surface), bonded to S; its own record has a doubt; its sort is unchecked against measurements. Its energy was slow to settle, probably as electrons drifted into a level that the hole pulls down, so every functional's value may include some or all of that transfer. Its values, but for PBEsol's, are from a second start, which stops sooner, with less transfer of electrons, and where a transfer is real the first may be the better.", "HSE06": 204.78, "PBEsol": 204.63}]}, {"quantity": "shift from free SOCl2's Cl bonded to S, in eV", "methods_and_checks": ["Plane-wave PAW DFT in VASP 6.6.1, as the difference of total energies with and without a core hole, corrected on a surface for the hole's periodic images. Each functional takes the same structure, which r²SCAN+rVV10 in our DFT code relaxed, mostly from a learned potential's proposal. Each element's binding energies are tied to one measured line, so the functionals' agreement on their size shows little, and it's their changes between members that test them. The runs have a frozen core, and on our test molecules r²SCAN's 2p shifts of Al, Si, P and S were on average 6 to 7% larger than all-electron PySCF's, by up to 0.6 eV, and some metals' were off by as large a share or more. A small shift whose initial- and final-state parts nearly cancel can be off by a larger one. A member with unlike atoms of an element gives the sort that its note names. Unless the quantity names an element, that atom can be of another element from one member to the next, as the one that binds comes first. Outside metals each face has its own zero, its vacuum level, so a change of binding energy between faces includes that of their potentials, and spectra wouldn't show it as it stands. Members can differ in their site and coverage, and their own records have the known errors."], "members": [{"member": "bare Si(100), with buckled dimers (p(2×2))", "note": "2p3/2 of Cl, bonded to Si of the surface; counted from free SOCl2's Cl bonded to S; its sort is unchecked against measurements", "r²SCAN": -2.49, "HSE06": -2.58, "PBEsol": -2.55}, {"member": "Si(100)-(2×1), with one Cl on each dimer atom", "note": "2p3/2 of Cl in Cl2S (which has no bond to the surface), bonded to S; counted from free SOCl2's Cl bonded to S; its own record has a doubt; its sort is unchecked against measurements. Its energy was slow to settle, probably as electrons drifted into a level that the hole pulls down, so every functional's value may include some or all of that transfer. Its values, but for PBEsol's, are from a second start, which stops sooner, with less transfer of electrons, and where a transfer is real the first may be the better.", "HSE06": -1.08, "PBEsol": -1.15}, {"member": "Si(100)-(2×1), with one H on each dimer atom", "note": "2p3/2 of Cl, bonded to Si of the surface; counted from free SOCl2's Cl bonded to S; its sort is unchecked against measurements", "r²SCAN": -2.44, "HSE06": -2.5, "PBEsol": -2.47}, {"member": "Si(100)-(2×1), with one OH and one H on each dimer, and every OH on the same side of the row", "note": "2p3/2 of Cl in Cl2S (which has no bond to the surface), bonded to S; counted from free SOCl2's Cl bonded to S; its own record has a doubt; its sort is unchecked against measurements. Its energy was slow to settle, probably as electrons drifted into a level that the hole pulls down, so every functional's value may include some or all of that transfer. Its values, but for PBEsol's, are from a second start, which stops sooner, with less transfer of electrons, and where a transfer is real the first may be the better.", "HSE06": -1.67, "PBEsol": -1.79}]}, {"quantity": "S 2p3/2 binding energy from the clean face's vacuum level, in eV", "methods_and_checks": ["Plane-wave PAW DFT in VASP 6.6.1, as the difference of total energies with and without a core hole, corrected on a surface for the hole's periodic images. Each functional takes the same structure, which r²SCAN+rVV10 in our DFT code relaxed, mostly from a learned potential's proposal. Each element's binding energies are tied to one measured line, so the functionals' agreement on their size shows little, and it's their changes between members that test them. The runs have a frozen core, and on our test molecules r²SCAN's 2p shifts of Al, Si, P and S were on average 6 to 7% larger than all-electron PySCF's, by up to 0.6 eV, and some metals' were off by as large a share or more. A small shift whose initial- and final-state parts nearly cancel can be off by a larger one. A member with unlike atoms of an element gives the sort that its note names. Unless the quantity names an element, that atom can be of another element from one member to the next, as the one that binds comes first. Outside metals each face has its own zero, its vacuum level, so a change of binding energy between faces includes that of their potentials, and spectra wouldn't show it as it stands. Members can differ in their site and coverage, and their own records have the known errors."], "members": [{"member": "bare Si(100), with buckled dimers (p(2×2))", "note": "2p3/2 of S in OS, bonded to O, and to Si of the surface; its own record has a doubt; its sort is unchecked against measurements. Its energy was slow to settle, probably as electrons drifted into a level that the hole pulls down, so every functional's value may include some or all of that transfer.", "r²SCAN": 167.73, "HSE06": 167.83, "PBEsol": 167.67}, {"member": "Si(100)-(2×1), with one Cl on each dimer atom", "note": "2p3/2 of S in Cl2S (which has no bond to the surface), bonded to 2 Cl; its own record has a doubt; its sort is unchecked against measurements. Its energy was slow to settle, probably as electrons drifted into a level that the hole pulls down, so every functional's value may include some or all of that transfer. Its values, but for PBEsol's, are from a second start, which stops sooner, with less transfer of electrons, and where a transfer is real the first may be the better.", "HSE06": 170.32, "PBEsol": 170.08}, {"member": "Si(100)-(2×1), with one H on each dimer atom", "note": "2p3/2 of S in ClOS, bonded to O and Cl; its own record has a doubt; its sort is unchecked against measurements. Its energy was slow to settle, probably as electrons drifted into a level that the hole pulls down, so every functional's value may include some or all of that transfer.", "r²SCAN": 169.33, "HSE06": 169.51, "PBEsol": 169.24}, {"member": "Si(100)-(2×1), with one OH and one H on each dimer, and every OH on the same side of the row", "note": "2p3/2 of S in Cl2S (which has no bond to the surface), bonded to 2 Cl; its own record has a doubt; its sort is unchecked against measurements. Its energy was slow to settle, probably as electrons drifted into a level that the hole pulls down, so every functional's value may include some or all of that transfer.", "r²SCAN": 168.82, "HSE06": 169.21, "PBEsol": 168.71}]}, {"quantity": "shift from free SOCl2's S bonded to O and 2 Cl, in eV", "methods_and_checks": ["Plane-wave PAW DFT in VASP 6.6.1, as the difference of total energies with and without a core hole, corrected on a surface for the hole's periodic images. Each functional takes the same structure, which r²SCAN+rVV10 in our DFT code relaxed, mostly from a learned potential's proposal. Each element's binding energies are tied to one measured line, so the functionals' agreement on their size shows little, and it's their changes between members that test them. The runs have a frozen core, and on our test molecules r²SCAN's 2p shifts of Al, Si, P and S were on average 6 to 7% larger than all-electron PySCF's, by up to 0.6 eV, and some metals' were off by as large a share or more. A small shift whose initial- and final-state parts nearly cancel can be off by a larger one. A member with unlike atoms of an element gives the sort that its note names. Unless the quantity names an element, that atom can be of another element from one member to the next, as the one that binds comes first. Outside metals each face has its own zero, its vacuum level, so a change of binding energy between faces includes that of their potentials, and spectra wouldn't show it as it stands. Members can differ in their site and coverage, and their own records have the known errors."], "members": [{"member": "bare Si(100), with buckled dimers (p(2×2))", "note": "2p3/2 of S in OS, bonded to O, and to Si of the surface; counted from free SOCl2's S bonded to O and 2 Cl; its own record has a doubt; its sort is unchecked against measurements. Its energy was slow to settle, probably as electrons drifted into a level that the hole pulls down, so every functional's value may include some or all of that transfer.", "r²SCAN": -6.66, "HSE06": -6.75, "PBEsol": -6.49}, {"member": "Si(100)-(2×1), with one Cl on each dimer atom", "note": "2p3/2 of S in Cl2S (which has no bond to the surface), bonded to 2 Cl; counted from free SOCl2's S bonded to O and 2 Cl; its own record has a doubt; its sort is unchecked against measurements. Its energy was slow to settle, probably as electrons drifted into a level that the hole pulls down, so every functional's value may include some or all of that transfer. Its values, but for PBEsol's, are from a second start, which stops sooner, with less transfer of electrons, and where a transfer is real the first may be the better.", "r²SCAN": -4.14, "HSE06": -4.26, "PBEsol": -4.08}, {"member": "Si(100)-(2×1), with one H on each dimer atom", "note": "2p3/2 of S in ClOS, bonded to O and Cl; counted from free SOCl2's S bonded to O and 2 Cl; its own record has a doubt; its sort is unchecked against measurements. Its energy was slow to settle, probably as electrons drifted into a level that the hole pulls down, so every functional's value may include some or all of that transfer.", "r²SCAN": -5.06, "HSE06": -5.07, "PBEsol": -4.92}, {"member": "Si(100)-(2×1), with one OH and one H on each dimer, and every OH on the same side of the row", "note": "2p3/2 of S in Cl2S (which has no bond to the surface), bonded to 2 Cl; counted from free SOCl2's S bonded to O and 2 Cl; its own record has a doubt; its sort is unchecked against measurements. Its energy was slow to settle, probably as electrons drifted into a level that the hole pulls down, so every functional's value may include some or all of that transfer.", "r²SCAN": -5.57, "HSE06": -5.37, "PBEsol": -5.45}], "agreement": {"margin": 0.1, "all methods": {"on_each_member's_sign": {"agree": 4, "disagree": 0}, "on_each_pair's_order": {"agree": 6, "disagree": 0}}, "HSE06 against r²SCAN": {"on_each_member's_sign": {"agree": 4, "disagree": 0}, "on_each_pair's_order": {"agree": 6, "disagree": 0}, "mean_difference": -0.005, "mean_absolute_difference_as_percent_of_the_mean_size": 2.0, "mean_absolute_difference_in_changes_between_members_as_percent_of_their_mean_size": 12.9}, "PBEsol against r²SCAN": {"on_each_member's_sign": {"agree": 4, "disagree": 0}, "on_each_pair's_order": {"agree": 6, "disagree": 0}, "mean_difference": 0.122, "mean_absolute_difference_as_percent_of_the_mean_size": 2.3, "mean_absolute_difference_in_changes_between_members_as_percent_of_their_mean_size": 4.3}}}, {"quantity": "O 1s binding energy from the clean face's vacuum level, in eV", "methods_and_checks": ["Plane-wave PAW DFT in VASP 6.6.1, as the difference of total energies with and without a core hole, corrected on a surface for the hole's periodic images. Each functional takes the same structure, which r²SCAN+rVV10 in our DFT code relaxed, mostly from a learned potential's proposal. Each element's binding energies are tied to one measured line, so the functionals' agreement on their size shows little, and it's their changes between members that test them. The runs have a frozen core, and on our test molecules r²SCAN's 2p shifts of Al, Si, P and S were on average 6 to 7% larger than all-electron PySCF's, by up to 0.6 eV, and some metals' were off by as large a share or more. A small shift whose initial- and final-state parts nearly cancel can be off by a larger one. A member with unlike atoms of an element gives the sort that its note names. Unless the quantity names an element, that atom can be of another element from one member to the next, as the one that binds comes first. Outside metals each face has its own zero, its vacuum level, so a change of binding energy between faces includes that of their potentials, and spectra wouldn't show it as it stands. Members can differ in their site and coverage, and their own records have the known errors."], "members": [{"member": "bare Si(100), with buckled dimers (p(2×2))", "note": "1s of O in OS, bonded to S, and to Si of the surface; its sort is unchecked against measurements", "r²SCAN": 536.35, "HSE06": 536.29, "PBEsol": 536.33}, {"member": "Si(100)-(2×1), with one Cl on each dimer atom", "note": "1s of O, bonded to 2 Si of the surface; its sort is unchecked against measurements", "r²SCAN": 537.02, "HSE06": 536.99, "PBEsol": 536.98}, {"member": "Si(100)-(2×1), with one H on each dimer atom", "note": "1s of O in ClOS, bonded to S, and to Si of the surface; its sort is unchecked against measurements", "r²SCAN": 537.0, "HSE06": 536.93, "PBEsol": 536.99}, {"member": "Si(100)-(2×1), with one OH and one H on each dimer, and every OH on the same side of the row", "note": "1s of O, bonded to 2 Si of the surface; its sort is unchecked against measurements", "r²SCAN": 535.7, "HSE06": 535.65, "PBEsol": 535.71}], "agreement": {"margin": 0.1, "all methods": {"on_each_member's_sign": {"agree": 4, "disagree": 0}, "on_each_pair's_order": {"agree": 5, "disagree": 0, "too_close_to_tell": 1}}, "HSE06 against r²SCAN": {"on_each_member's_sign": {"agree": 4, "disagree": 0}, "on_each_pair's_order": {"agree": 5, "disagree": 0, "too_close_to_tell": 1}, "mean_difference": -0.0525, "mean_absolute_difference_as_percent_of_the_mean_size": 0.0, "mean_absolute_difference_in_changes_between_members_as_percent_of_their_mean_size": 2.8}, "PBEsol against r²SCAN": {"on_each_member's_sign": {"agree": 4, "disagree": 0}, "on_each_pair's_order": {"agree": 5, "disagree": 0, "too_close_to_tell": 1}, "mean_difference": -0.015, "mean_absolute_difference_as_percent_of_the_mean_size": 0.0, "mean_absolute_difference_in_changes_between_members_as_percent_of_their_mean_size": 3.5}}}, {"quantity": "shift from free SOCl2's O bonded to S, in eV", "methods_and_checks": ["Plane-wave PAW DFT in VASP 6.6.1, as the difference of total energies with and without a core hole, corrected on a surface for the hole's periodic images. Each functional takes the same structure, which r²SCAN+rVV10 in our DFT code relaxed, mostly from a learned potential's proposal. Each element's binding energies are tied to one measured line, so the functionals' agreement on their size shows little, and it's their changes between members that test them. The runs have a frozen core, and on our test molecules r²SCAN's 2p shifts of Al, Si, P and S were on average 6 to 7% larger than all-electron PySCF's, by up to 0.6 eV, and some metals' were off by as large a share or more. A small shift whose initial- and final-state parts nearly cancel can be off by a larger one. A member with unlike atoms of an element gives the sort that its note names. Unless the quantity names an element, that atom can be of another element from one member to the next, as the one that binds comes first. Outside metals each face has its own zero, its vacuum level, so a change of binding energy between faces includes that of their potentials, and spectra wouldn't show it as it stands. Members can differ in their site and coverage, and their own records have the known errors."], "members": [{"member": "bare Si(100), with buckled dimers (p(2×2))", "note": "1s of O in OS, bonded to S, and to Si of the surface; counted from free SOCl2's O bonded to S; its sort is unchecked against measurements", "r²SCAN": -2.79, "HSE06": -2.77, "PBEsol": -2.87}, {"member": "Si(100)-(2×1), with one Cl on each dimer atom", "note": "1s of O, bonded to 2 Si of the surface; counted from free SOCl2's O bonded to S; its sort is unchecked against measurements", "r²SCAN": -2.12, "HSE06": -2.07, "PBEsol": -2.22}, {"member": "Si(100)-(2×1), with one H on each dimer atom", "note": "1s of O in ClOS, bonded to S, and to Si of the surface; counted from free SOCl2's O bonded to S; its sort is unchecked against measurements", "r²SCAN": -2.14, "HSE06": -2.13, "PBEsol": -2.21}, {"member": "Si(100)-(2×1), with one OH and one H on each dimer, and every OH on the same side of the row", "note": "1s of O, bonded to 2 Si of the surface; counted from free SOCl2's O bonded to S; its sort is unchecked against measurements", "r²SCAN": -3.45, "HSE06": -3.41, "PBEsol": -3.49}], "agreement": {"margin": 0.1, "all methods": {"on_each_member's_sign": {"agree": 4, "disagree": 0}, "on_each_pair's_order": {"agree": 5, "disagree": 0, "too_close_to_tell": 1}}, "HSE06 against r²SCAN": {"on_each_member's_sign": {"agree": 4, "disagree": 0}, "on_each_pair's_order": {"agree": 5, "disagree": 0, "too_close_to_tell": 1}, "mean_difference": 0.03, "mean_absolute_difference_as_percent_of_the_mean_size": 1.1, "mean_absolute_difference_in_changes_between_members_as_percent_of_their_mean_size": 3.0}, "PBEsol against r²SCAN": {"on_each_member's_sign": {"agree": 4, "disagree": 0}, "on_each_pair's_order": {"agree": 5, "disagree": 0, "too_close_to_tell": 1}, "mean_difference": -0.0725, "mean_absolute_difference_as_percent_of_the_mean_size": 2.8, "mean_absolute_difference_in_changes_between_members_as_percent_of_their_mean_size": 4.1}}}, {"quantity": "shift from the substrate's own line, of a surface atom that the species has changed, in eV", "methods_and_checks": ["Plane-wave PAW DFT in VASP 6.6.1, as the difference of total energies with and without a core hole, corrected on a surface for the hole's periodic images. Each functional takes the same structure, which r²SCAN+rVV10 in our DFT code relaxed, mostly from a learned potential's proposal. Each element's binding energies are tied to one measured line, so the functionals' agreement on their size shows little, and it's their changes between members that test them. The runs have a frozen core, and on our test molecules r²SCAN's 2p shifts of Al, Si, P and S were on average 6 to 7% larger than all-electron PySCF's, by up to 0.6 eV, and some metals' were off by as large a share or more. A small shift whose initial- and final-state parts nearly cancel can be off by a larger one. A member with unlike atoms of an element gives the sort that its note names. Unless the quantity names an element, that atom can be of another element from one member to the next, as the one that binds comes first. Outside metals each face has its own zero, its vacuum level, so a change of binding energy between faces includes that of their potentials, and spectra wouldn't show it as it stands. Members can differ in their site and coverage, and their own records have the known errors."], "members": [{"member": "bare Si(100), with buckled dimers (p(2×2))", "note": "2p3/2 of surface Si bonded to 3 Si, and to O of the species; its sort is unchecked against measurements", "r²SCAN": 0.86, "HSE06": 0.88, "PBEsol": 0.75}, {"member": "Si(100)-(2×1), with one Cl on each dimer atom", "note": "2p3/2 of surface Si bonded to Cl and 2 Si, and to O of the species; its sort is unchecked against measurements", "HSE06": 1.65, "PBEsol": 1.49}, {"member": "Si(100)-(2×1), with one H on each dimer atom", "note": "2p3/2 of surface Si bonded to H and 2 Si, and to O of the species; its sort is unchecked against measurements", "r²SCAN": 1.11, "HSE06": 1.1, "PBEsol": 0.95}, {"member": "Si(100)-(2×1), with one OH and one H on each dimer, and every OH on the same side of the row", "note": "2p3/2 of surface Si bonded to O and 2 Si, and to O of the species; its sort is unchecked against measurements", "r²SCAN": 1.69, "HSE06": 1.66, "PBEsol": 1.49}]}]}